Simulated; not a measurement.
{"formula": "Ta2NbRh", "space_group": "Ama2", "property": "Bader charges", "method": {"name": "r²SCAN, with Bader's analysis of the density", "program": "our DFT code", "known_error": "In our tests on over 100 crystals, our DFT code's and VASP's mean charges of an element differed by 0.01 e in the median, and by about 0.3 e at most, in perchlorates, where our DFT code's match a calculation with all the electrons."}, "notes": ["A Bader charge is not an oxidation state: in a salt it's usually smaller, and in an alloy it also counts how the atoms share the space.", "Our own script averages the atoms' charges, and gives any maximum of the density on a bond between two like atoms of a non-metal or metalloid to those atoms.", "Electrons between the atoms, as in an electride, count as an atom's unless the density has a maximum there.", "The values leave out spin–orbit coupling."], "structure": {"cell": {"a": 5.159, "b": 7.26, "c": 7.259}, "sites": [["Ta", "4a", 0, 0, 0], ["Ta", "4b", 0.25, 0.125, 0.3741], ["Nb", "4b", 0.25, 0.3747, 0.1245], ["Rh", "4b", 0.25, 0.2518, 0.7495]], "relaxed_in": "r²SCAN", "starting_structure": "a calculated one from the Open Quantum Materials Database"}, "values": {"mean_charges_e": {"Ta": 0.58, "Nb": 0.66, "Rh": -1.82}, "mean_basin_volumes_Å3": {"Ta": 16.0, "Nb": 15.1, "Rh": 20.9}}, "ground_state": {"method": "r²SCAN", "program": "our DFT code", "energy_above_hull_meV_per_atom": 0, "magnetic_order": "none"}, "run_times": {"this_property": ["Our DFT code, r²SCAN single point with Bader charges (8 atoms, 640 k-points): 46 s on 4 vCPUs (AMD EPYC)."]}}